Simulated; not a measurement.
{"material": "amorphous SiO₂/largely crystalline HfO₂ with an oxide layer of 50% Ce and 50% Li", "family": "dipole layers between amorphous silica and largely crystalline hafnia", "design": {"dopant": "Li", "codopant": "Ce", "share": 50}, "added_cations_1e14_per_cm2": {"Ce": 3.63, "Li": 3.63}, "method": "Learned potentials made this structure. NEP89 quenched the two films, and PET-MAD relaxed them, and then, with every mass set to 25 u, melted the middle of the stack at 5000 K, held it at 3200 K for 4.5 ps, cooled it to 1400 K in 9 ps and then to 100 K, and relaxed it. r²SCAN at 500 eV (PAW, Γ point, dipole correction) then relaxed it for up to 12 steps, towards 0.12 eV/Å. Atoms tagged 0 stayed where the potentials put them, and those tagged 2 moved as one body. The undoped stacks' and crystalline oxides' values were calculated beforehand in the DFT code, with the same PAW files. A threshold shift is the vacuum step of a blank, which is the same stack with a layer of HfO₂, less this stack's.", "check_against_measurements": "This method missed its check: for six elements, differences between mean shifts were 0.32 V off, where 0.25 was allowed and predicting no change gives 0.44. That supports a large change's direction, and not its size. The other quantities are unchecked. No measured shift was compared for Ce. No measured shift was compared for Li.", "limits": "There is no silicon channel, gate metal or fixed charge, and the layer was put at the interface by hand. The potentials have no explicit long-range electrostatics. PET-MAD's energies favour large dipoles more than r²SCAN's do, so it probably exaggerates differences between layers. The slab's free faces can set its gap. The melt's height is fixed by an assumed volume for each oxide, which the added thickness mostly repeats.", "note": "This is one small glass. Its step scatters from glass to glass by 0.6 to 1.2 V, depending on the layer, so only the mean of many is a prediction. A state's shares are as the DFT code divides it among the atoms, and another division would give other shares.", "zero_of_the_shifts": "The blank only adds HfO₂ to HfO₂, which should shift nothing, yet its vacuum step lies 0.26 ± 0.05 V from that of the stack with no layer, for an unknown cause. So the zero of these shifts is unsure by about that much, and those from the blank were mostly more negative than the measured ones.", "threshold_shift_of_all_cells_V": {"mean": -0.729, "standard_error": 0.064, "cells": 121, "mean_from_the_stack_with_no_layer": -0.467}, "r2SCAN": {"vacuum_step_hafnia_less_silica_eV": -1.345, "slab_gap_eV": 1.252, "highest_filled_state_shares": {"O": 0.94, "Si": 0.01, "Hf": 0.04, "Ce": 0.0, "Li": 0.0}, "lowest_empty_state_shares": {"O": 0.03, "Si": 0.0, "Hf": 0.0, "Ce": 0.96, "Li": 0.0}, "threshold_shift_V": 0.05, "largest_force_left_eV_per_angstrom": 0.068, "dopants": {"Ce": {"effective_coordination_number": 4.72, "oxygen_bond_angstrom": 2.237, "share_of_its_oxygens_on_Si": 0.53, "share_of_its_oxygens_on_Hf": 0.63}, "Li": {"effective_coordination_number": 3.01, "oxygen_bond_angstrom": 1.982, "share_of_its_oxygens_on_Si": 0.4, "share_of_its_oxygens_on_Hf": 0.6}}, "Si_O_Si_bridges": 39, "oxygens_on_one_Si": 18, "O_O_bonds": 0}, "structure_from_the_learned_potentials": {"cell_angstrom": [10.5, 10.5, 28.0], "elements": "O O Si O O O O Si O O O Si O O O Si O Si Si O O O O O O O Si O Si Si O O O Si O O Si O Si O Si O O O O Si O O Si O Si O O O O Si O O Si O O Si Si O O Si Si O Si Si O O O O Hf O O O O O O O O O Hf Hf O Hf Hf O O Hf O Hf O O O Hf O Hf Hf O O O O O O Hf Hf O O O Hf Hf O O Hf O Hf O O Hf O O O Hf O O O O Hf Hf O Hf O O O Hf O O O O Hf Hf O Ce Li O Li Ce O Ce O O Li Li Ce O O O O O", "tags": "100010011000011001001011001001101010111110011001111100111000010011110011221211122212221211122112112121212221221112121211222212211112221121112121111111111111111111", "positions_angstrom": [[6.33, 9.095, 9.742], [10.329, 9.98, 5.306], [3.38, 1.358, 6.009], [6.757, 5.049, 8.203], [0.878, 9.257, 9.665], [6.169, 8.656, 5.506], [4.841, 9.188, 7.688], [6.206, 9.464, 16.026], [9.197, 1.768, 10.718], [3.032, 5.545, 5.081], [8.821, 7.913, 5.382], [7.364, 7.682, 6.049], [7.902, 3.769, 6.234], [8.481, 7.505, 10.0], [2.996, 2.333, 10.247], [0.332, 0.782, 6.124], [10.494, 8.426, 7.414], [4.079, 2.115, 9.047], [10.331, 9.633, 8.503], [9.469, 2.91, 8.23], [7.663, 6.496, 12.171], [4.723, 3.605, 8.83], [5.956, 5.1, 10.774], [5.118, 0.901, 9.407], [10.488, 4.592, 6.526], [1.016, 7.548, 5.115], [8.734, 2.916, 9.678], [3.54, 8.05, 5.743], [9.413, 3.357, 6.669], [6.231, 5.726, 12.272], [3.661, 4.288, 12.137], [0.295, 0.471, 7.728], [1.319, 4.175, 11.353], [10.304, 8.426, 5.784], [6.521, 7.923, 15.454], [1.853, 0.997, 5.688], [2.177, 8.944, 10.611], [6.471, 4.694, 13.502], [0.351, 10.03, 16.05], [9.443, 8.332, 12.44], [2.614, 3.168, 11.609], [9.912, 2.078, 5.802], [6.963, 6.157, 5.746], [7.125, 2.957, 9.643], [0.842, 4.946, 9.014], [3.625, 4.202, 5.847], [1.872, 6.428, 7.246], [3.59, 9.416, 9.96], [7.714, 8.558, 9.068], [0.972, 0.344, 14.781], [6.114, 4.216, 9.433], [4.793, 9.427, 17.005], [3.558, 1.579, 7.616], [3.666, 2.724, 5.157], [9.484, 0.398, 12.92], [4.95, 9.79, 9.193], [5.088, 6.739, 12.891], [4.324, 0.111, 5.542], [2.386, 6.914, 5.762], [5.187, 4.408, 6.214], [7.48, 7.823, 7.649], [8.971, 7.149, 11.497], [4.714, 9.126, 6.087], [2.556, 3.998, 7.07], [2.408, 7.367, 10.94], [0.188, 4.917, 10.48], [9.082, 1.834, 12.355], [2.217, 2.186, 12.814], [6.7, 4.818, 6.591], [1.29, 4.928, 7.482], [10.351, 6.26, 11.319], [8.771, 9.794, 8.915], [6.514, 5.466, 22.855], [1.264, 8.22, 21.094], [3.047, 2.914, 17.663], [1.256, 5.493, 20.903], [8.736, 5.587, 14.751], [3.084, 4.254, 19.238], [1.271, 1.949, 17.239], [4.768, 8.222, 21.083], [4.766, 0.247, 20.898], [6.514, 0.216, 22.85], [9.638, 2.914, 15.66], [3.011, 5.468, 22.849], [10.016, 9.34, 21.392], [8.262, 1.503, 22.487], [5.963, 10.219, 14.629], [8.263, 6.752, 22.485], [1.105, 0.381, 18.75], [7.992, 1.974, 18.067], [9.914, 0.283, 17.094], [4.764, 1.505, 22.481], [4.762, 2.971, 21.092], [4.682, 0.149, 18.785], [6.514, 9.883, 19.317], [10.014, 7.905, 22.919], [1.514, 6.92, 16.816], [8.418, 0.067, 18.631], [6.512, 7.908, 22.906], [4.781, 5.64, 18.847], [4.764, 6.757, 22.476], [1.537, 5.084, 14.39], [6.512, 2.657, 22.916], [4.043, 6.842, 16.001], [1.26, 2.968, 21.092], [10.011, 5.463, 22.855], [8.27, 8.217, 21.094], [0.375, 9.464, 13.243], [10.009, 4.087, 21.385], [10.01, 2.655, 22.912], [6.433, 4.277, 19.304], [10.003, 4.388, 19.258], [8.224, 5.786, 18.788], [3.01, 4.088, 21.385], [10.051, 9.503, 19.312], [3.017, 7.907, 22.906], [3.073, 8.162, 17.297], [10.017, 0.215, 22.864], [9.937, 2.945, 17.721], [3.091, 6.787, 18.767], [3.011, 2.656, 22.912], [3.017, 9.34, 21.381], [8.269, 0.241, 20.907], [4.765, 5.492, 20.899], [9.859, 6.763, 18.311], [1.262, 1.504, 22.484], [3.018, 0.216, 22.848], [9.212, 4.293, 10.374], [1.632, 9.618, 17.004], [6.429, 6.621, 18.167], [6.535, 3.163, 17.526], [6.514, 4.089, 21.386], [8.26, 2.964, 21.092], [1.261, 6.754, 22.483], [5.002, 1.846, 17.7], [1.397, 7.632, 13.741], [8.261, 5.492, 20.903], [1.102, 5.798, 18.659], [8.214, 4.49, 17.323], [3.098, 9.372, 19.132], [1.259, 0.245, 20.903], [6.612, 3.233, 15.543], [6.52, 9.34, 21.381], [8.222, 3.656, 14.342], [4.781, 4.492, 17.197], [1.248, 2.708, 14.668], [7.489, 0.463, 13.912], [1.221, 4.386, 17.273], [5.757, 8.535, 13.603], [5.938, 5.965, 15.556], [1.846, 9.748, 11.967], [2.652, 6.193, 12.683], [9.879, 3.083, 13.069], [7.615, 2.137, 13.012], [2.638, 5.379, 15.994], [4.92, 2.564, 14.736], [0.016, 6.571, 15.225], [10.13, 1.624, 19.233], [7.418, 9.968, 16.929], [3.18, 2.963, 15.602], [2.948, 1.373, 18.989], [10.116, 8.816, 15.26]]}, "structure_after_r2SCAN": {"cell_angstrom": [10.5, 10.5, 28.0], "elements": "O O Si O O O O Si O O O Si O O O Si O Si Si O O O O O O O Si O Si Si O O O Si O O Si O Si O Si O O O O Si O O Si O Si O O O O Si O O Si O O Si Si O O Si Si O Si Si O O O O Hf O O O O O O O O O Hf Hf O Hf Hf O O Hf O Hf O O O Hf O Hf Hf O O O O O O Hf Hf O O O Hf Hf O O Hf O Hf O O Hf O O O Hf O O O O Hf Hf O Hf O O O Hf O O O O Hf Hf O Ce Li O Li Ce O Ce O O Li Li Ce O O O O O", "tags": "100010011000011001001011001001101010111110011001111100111000010011110011221211122212221211122112112121212221221112121211222212211112221121112121111111111111111111", "positions_angstrom": [[6.329, 9.086, 9.749], [10.329, 9.98, 5.306], [3.38, 1.358, 6.009], [6.757, 5.049, 8.203], [0.891, 9.214, 9.663], [6.169, 8.656, 5.506], [4.841, 9.188, 7.688], [6.297, 8.991, 15.99], [9.256, 1.667, 10.638], [3.032, 5.545, 5.081], [8.821, 7.913, 5.382], [7.364, 7.682, 6.049], [7.902, 3.769, 6.234], [8.388, 7.44, 10.041], [2.912, 2.283, 10.136], [0.332, 0.782, 6.124], [10.494, 8.426, 7.414], [4.08, 2.104, 9.03], [10.331, 9.633, 8.503], [9.469, 2.91, 8.23], [7.709, 6.319, 12.244], [4.723, 3.605, 8.83], [6.024, 4.952, 10.792], [5.093, 0.879, 9.429], [10.488, 4.592, 6.526], [1.016, 7.548, 5.115], [8.748, 2.852, 9.667], [3.54, 8.05, 5.743], [9.413, 3.357, 6.669], [6.305, 5.496, 12.3], [3.675, 4.063, 12.085], [0.295, 0.471, 7.728], [1.33, 4.137, 11.333], [10.304, 8.426, 5.784], [6.536, 7.531, 15.248], [1.853, 0.997, 5.688], [2.206, 8.756, 10.54], [6.574, 4.428, 13.51], [0.488, 9.591, 16.039], [9.367, 8.262, 12.465], [2.559, 3.027, 11.534], [9.912, 2.078, 5.802], [6.963, 6.157, 5.746], [7.142, 2.876, 9.582], [0.822, 4.93, 9.008], [3.625, 4.202, 5.847], [1.872, 6.428, 7.246], [3.602, 9.322, 9.94], [7.705, 8.528, 9.082], [1.133, -0.068, 14.807], [6.148, 4.151, 9.403], [4.902, 8.872, 16.957], [3.558, 1.579, 7.616], [3.666, 2.724, 5.157], [9.912, 0.314, 12.792], [4.947, 9.766, 9.196], [5.104, 6.458, 12.868], [4.324, 0.111, 5.542], [2.386, 6.914, 5.762], [5.187, 4.408, 6.214], [7.48, 7.823, 7.649], [8.933, 7.068, 11.512], [4.714, 9.126, 6.087], [2.556, 3.998, 7.07], [2.431, 7.156, 10.774], [0.174, 4.874, 10.471], [9.24, 1.657, 12.274], [2.118, 1.974, 12.65], [6.7, 4.818, 6.591], [1.29, 4.928, 7.482], [10.327, 6.218, 11.297], [8.781, 9.75, 8.95], [6.682, 4.793, 22.789], [1.432, 7.547, 21.028], [3.173, 2.314, 17.574], [1.424, 4.819, 20.837], [8.699, 5.186, 14.968], [3.302, 3.615, 19.198], [1.328, 1.475, 17.349], [4.936, 7.549, 21.016], [4.935, -0.426, 20.831], [6.683, -0.457, 22.784], [9.791, 2.424, 15.588], [3.18, 4.794, 22.782], [10.185, 8.667, 21.326], [8.431, 0.83, 22.421], [5.988, 9.955, 14.723], [8.431, 6.079, 22.418], [1.233, -0.163, 18.758], [8.011, 1.284, 18.042], [10.0, -0.148, 17.04], [4.932, 0.832, 22.415], [4.931, 2.298, 21.026], [4.828, -0.45, 18.739], [6.652, 9.205, 19.261], [10.182, 7.232, 22.853], [1.6, 6.462, 16.757], [8.542, -0.605, 18.613], [6.68, 7.234, 22.84], [4.91, 4.994, 18.788], [4.932, 6.084, 22.41], [1.606, 4.728, 14.35], [6.68, 1.984, 22.85], [4.179, 6.334, 15.981], [1.428, 2.295, 21.025], [10.179, 4.79, 22.789], [8.438, 7.544, 21.028], [0.473, 9.19, 13.221], [10.177, 3.414, 21.318], [10.179, 1.982, 22.846], [6.571, 3.644, 19.23], [10.229, 3.69, 19.14], [8.382, 5.093, 18.71], [3.179, 3.415, 21.318], [10.216, 8.845, 19.215], [3.186, 7.234, 22.839], [3.169, 7.627, 17.287], [10.186, -0.458, 22.797], [9.89, 2.193, 17.692], [3.238, 6.159, 18.679], [3.18, 1.983, 22.845], [3.185, 8.666, 21.314], [8.438, -0.432, 20.84], [4.933, 4.819, 20.833], [9.994, 6.031, 18.144], [1.43, 0.83, 22.417], [3.187, -0.458, 22.782], [9.211, 4.212, 10.407], [1.746, 9.136, 16.998], [6.607, 5.933, 17.989], [6.615, 2.545, 17.428], [6.682, 3.415, 21.32], [8.429, 2.291, 21.026], [1.429, 6.081, 22.417], [5.142, 1.185, 17.56], [1.419, 7.271, 13.647], [8.43, 4.818, 20.836], [1.292, 5.135, 18.559], [8.359, 3.75, 17.298], [3.274, 8.742, 19.092], [1.428, -0.428, 20.836], [6.736, 2.591, 15.454], [6.689, 8.667, 21.315], [8.32, 3.249, 14.374], [4.918, 3.889, 17.104], [1.375, 2.323, 14.624], [7.506, 0.12, 13.823], [1.716, 3.9, 17.116], [5.731, 8.172, 13.579], [6.08, 5.524, 15.545], [1.967, 9.416, 11.99], [2.729, 5.97, 12.548], [9.9, 2.973, 13.009], [7.767, 1.745, 12.976], [2.751, 4.993, 15.918], [5.116, 1.28, 15.038], [0.11, 6.157, 15.17], [10.156, 0.939, 19.272], [7.568, 9.323, 16.874], [3.291, 2.144, 15.529], [3.113, 0.762, 18.929], [10.234, 8.406, 15.23]]}, "run_times": ["melt and quench of 2 cells with the learned potential PET-MAD, 64 runs (162 atoms): 2,129 to 5,358 s each on 4 vCPUs (AMD EPYC, Intel Xeon).", "r²SCAN relaxation, 128 runs (162 atoms): 332 to 5,263 s each on 16 vCPUs (AMD EPYC, Intel Xeon).", "HSE06 single point, 4 runs (162 atoms): 456 to 1,578 s each on 16 vCPUs (AMD EPYC, Intel Xeon)."]}